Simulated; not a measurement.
{"formula": "PuPdPt2", "space_group": "P4/mmm", "property": "electric field gradients and quadrupole couplings", "method": {"name": "r²SCAN", "program": "our DFT code", "known_error": "These runs use our DFT code's usual PAW data, as the ground state did."}, "notes": ["The gradients are for atoms at rest. Vzz is the tensor's principal value of largest size. A coupling is the size of eQVzz/h, for the isotope's tabulated quadrupole moment Q (Stone, IAEA, INDC(NDS)-0833, 2021).", "Spin–orbit coupling is left out, which can move the gradients at and beside Pu and Pt. In our tests it moved some heavy elements' by next to nothing, and Bi's in Bi₂Se₃ by over half.", "We haven't compared a gradient at Pt with measurement, so the known error doesn't cover it.", "The remaining notes are on the crystal's structure and ground state.", "A partly filled 5f shell has several states in r²SCAN, and a calculation can end in one that is up to 0.1 eV per atom above the lowest, with another gap and another ranking of the magnetic orders. In our tests, r²SCAN's volumes for metals with moments on plutonium ran from 6% too small to 10% too large.", "The ground state's moments on plutonium are the spins alone, without the orbital moments that spin–orbit coupling brings. The real moments on plutonium, and their order, may be quite different, and in many such metals they vanish.", "DFT can miss strong correlation in the 5f bands of plutonium, so the real states at the Fermi level may be quite different.", "r²SCAN can give a metal moments that are too large, or that the real one lacks, and can choose the wrong order."], "caution": "Some of these results are doubtful; see the notes after them.", "values": {"sites": {"Pu": {"Vzz_1e21_V_per_m2": null}, "Pd": {"Vzz_1e21_V_per_m2": -9.64, "asymmetry": 0.09, "isotope": "105Pd", "quadrupole_coupling_size_MHz": 154, "highest_NQR_line_MHz": 46.1}, "Pt": {"Vzz_1e21_V_per_m2": -18.8, "asymmetry": 0.34, "Vzz_axis": "at right angles to c"}}}, "structure": {"cell": {"a": 4.128, "c": 4.143}, "sites": [["Pu", "1a", 0, 0, 0], ["Pd", "1c", 0.5, 0.5, 0], ["Pt", "2e", 0, 0.5, 0.5]], "relaxed_in": "r²SCAN", "starting_structure": "a calculated one from the Alexandria database"}, "ground_state": {"method": "r²SCAN", "program": "our DFT code", "energy_above_hull_meV_per_atom": 0, "magnetic_order": "antiferromagnetic"}, "notes_on_the_results": {"notes": ["In 10²¹ V/m², Vzz comes out as +13.1 (asymmetry 0.58) at Pu. That isn't given as a value, since the f shell may be partly filled, and this calculation can't be relied on for which of its orbitals are filled.", "By Löwdin's projections in our DFT code, Pt's d orbitals hold 8.95 electrons, and dxy + dx²−y² − (dxz + dyz)/2 − dz² is −0.04, with z along the axis of Vzz. These counts move charge from anions to cations, so they compare only between sites with like neighbours, and to about 0.03 electron. A positive imbalance makes Vzz more positive, but uneven p orbitals, which aren't counted, often outweigh it.", "The gradient at Pd and Pt is what is left of large parts that cancel. In our repeats of gradients over 0.3 × 10²¹ V/m² that passed our other checks, our DFT code's and VASP's sizes differed by over a quarter at 3 of 36 sites of Pd.", "At Pd, a coarser mesh of k-points may change the gradient by up to a quarter, or by 0.04 × 10²¹ V/m² where it is small.", "The gradients are those of the magnetic state, whose order, uneven filling of the orbitals or slight distortion can give a site a gradient or an asymmetry that the structure's symmetry forbids. Where it makes a site's atoms differ, the largest is given. Vzz runs from −18.8 to −17.7 at Pt. An NQR line leaves out the hyperfine field of that order, which would split it.", "The remaining notes are on the crystal's structure and ground state.", "In its magnetic order, a distortion strains the crystal by up to 0.2%, which is averaged out in the structure that is given."]}, "run_times": {"this_property": ["Our DFT code, r²SCAN single point with electric field gradients (8 atoms, 2,744 k-points, spin-polarised): 5.6 min on 16 vCPUs (Intel Xeon).", "Our DFT code, r²SCAN single point with electric field gradients on a coarser k-mesh as a check (8 atoms, 1,280 k-points, spin-polarised): 1.9 min on 16 vCPUs (Intel Xeon).", "Our DFT code, r²SCAN single point (8 atoms, 600 k-points, spin-polarised): 44 s on 16 vCPUs (Intel Xeon).", "Together these used 2.2 vCPU-hours."]}}